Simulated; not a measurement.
{"material": "amorphous SiO₂/largely crystalline HfO₂ with an oxide layer of 50% Sr and 50% Zr, at 10.9×10¹⁴ cations/cm²", "family": "thinner and thicker dipole layers between amorphous silica and largely crystalline hafnia", "design": {"dopant": "Zr", "codopant": "Sr", "share": 50, "cations": 12}, "added_cations_1e14_per_cm2": {"Sr": 5.44, "Zr": 5.44}, "method": "Learned potentials made this structure. NEP89 quenched the two films, and PET-MAD relaxed them, and then, with every mass set to 25 u, melted the middle of the stack at 5000 K, held it at 3200 K for 4.5 ps, cooled it to 1400 K in 9 ps and then to 100 K, and relaxed it. r²SCAN at 500 eV (PAW, Γ point, dipole correction) then relaxed it for up to 12 steps, towards 0.12 eV/Å. Atoms tagged 0 stayed where the potentials put them, and those tagged 2 moved as one body. The undoped stacks' and crystalline oxides' values were calculated beforehand in the DFT code, with the same PAW files. A threshold shift is the vacuum step of a blank, which is the same stack with a layer of HfO₂, less this stack's. The blank's layer has as many cations as this one. What HSE06 adds to the blank is taken from a blank with eight. No cell was tested for whether bonds still join the silica to the hafnia.", "check_against_measurements": "At this dose the method failed its check. With La, Al and Y, mean shifts from the blank were 0.37 V off, where predicting no shift gives 0.29, though the three came out in the measured order. From the stack with no layer, which wasn't the check's zero, they were 0.20 V off. The measured values were interpolated or scaled from other doses, and the other elements and quantities are unchecked at this one. Measured with Sr alone, in other stacks: the most negative of five caps of unknown dose (Kirsch et al., Applied Physics Letters, 2008), whose shifts were 0.25 to 0.6 V in size (Sivasubramani et al., VLSI Symposium 2007). No measured shift was compared for Zr.", "limits": "There is no silicon channel, gate metal or fixed charge, and the layer was put at the interface by hand. The potentials have no explicit long-range electrostatics. PET-MAD's energies favour large dipoles more than r²SCAN's do, so it probably exaggerates differences between layers. The slab's free faces can set its gap. The melt's height is fixed by an assumed volume for each oxide, which the added thickness mostly repeats.", "note": "This is one small glass. Its step scatters from glass to glass by 0.6 to 1.2 V, depending on the layer, so only the mean of many is a prediction. A state's shares are as the DFT code divides it among the atoms, and another division would give other shares.", "zero_of_the_shifts": "The blank only adds HfO₂ to HfO₂, which should shift nothing, yet its vacuum step lies 0.41 ± 0.05 V from that of the stack with no layer, for an unknown cause. So the zero of these shifts is unsure by about that much, and those from the blank were mostly more negative than the measured ones.", "threshold_shift_of_all_cells_V": {"mean": -0.906, "standard_error": 0.074, "cells": 127, "mean_from_the_stack_with_no_layer": -0.501}, "r2SCAN": {"vacuum_step_hafnia_less_silica_eV": -0.418, "slab_gap_eV": 3.852, "highest_filled_state_shares": {"O": 0.95, "Si": 0.0, "Hf": 0.04, "Sr": 0.01, "Zr": 0.0}, "lowest_empty_state_shares": {"O": 0.57, "Si": 0.05, "Hf": 0.04, "Sr": 0.15, "Zr": 0.2}, "threshold_shift_V": -1.526, "largest_force_left_eV_per_angstrom": 0.108, "dopants": {"Sr": {"effective_coordination_number": 5.15, "oxygen_bond_angstrom": 2.504, "share_of_its_oxygens_on_Si": 0.34, "share_of_its_oxygens_on_Hf": 0.41}, "Zr": {"effective_coordination_number": 5.16, "oxygen_bond_angstrom": 2.071, "share_of_its_oxygens_on_Si": 0.27, "share_of_its_oxygens_on_Hf": 0.36}}, "Si_O_Si_bridges": 44, "oxygens_on_one_Si": 8, "O_O_bonds": 0}, "structure_from_the_learned_potentials": {"cell_angstrom": [10.5, 10.5, 30.0], "elements": "O O O O O Si Si O O O O O O O Si O O Si O O O Si Si Si Si O O Si O O O Si O Si O O O O O O O Si O O O Si O Si O O Si Si O O Si O Si O O Si Si O O O Si O Si O O Si O Si Hf Hf Hf Hf Hf O O O O Hf O O Hf O Hf Hf Hf O O O O Hf O Hf O O O O O O O O O O O O O O O Hf Hf O Hf O Hf O O O Hf O Hf O O O O Hf O Hf O Hf Hf Hf O O O O O O O O O Hf O Sr Sr O Zr O Zr Sr O O O O Sr O O Zr Sr Sr Zr O O O O O O O O Zr O Zr", "tags": "111011110011111000011110100010110000011011011000010000010010110001100001212121212122212122111222111222212211211212212212111122111111212212212211111111111111111111111111111111", "positions_angstrom": [[4.359, 9.465, 12.794], [2.9, 9.932, 10.45], [2.104, 4.662, 9.993], [6.349, 4.383, 5.675], [6.78, 9.154, 8.919], [5.028, 7.992, 13.189], [1.236, 7.412, 11.96], [4.702, 5.136, 9.929], [3.03, 7.819, 6.028], [0.044, 4.913, 8.406], [10.475, 0.531, 9.539], [10.217, 4.031, 14.529], [7.812, 0.8, 9.902], [6.683, 5.399, 11.703], [4.07, 10.348, 11.461], [4.617, 9.996, 6.196], [5.6, 1.878, 5.682], [1.66, 4.864, 8.462], [2.139, 3.711, 7.43], [1.849, 7.653, 10.442], [6.596, 8.079, 13.649], [6.79, 3.762, 11.621], [2.414, 8.787, 9.379], [7.954, 4.515, 5.94], [5.672, 6.195, 10.706], [3.749, 8.804, 8.377], [10.024, 2.492, 7.361], [2.183, 3.877, 5.809], [6.58, 3.389, 10.026], [4.959, 3.397, 7.755], [9.505, 1.048, 11.852], [1.84, 4.668, 11.577], [3.728, 3.622, 5.379], [8.817, 10.15, 6.076], [9.662, 0.844, 5.344], [1.021, 2.878, 5.214], [1.15, 9.013, 8.374], [5.489, 3.078, 12.358], [6.572, 6.733, 9.492], [2.187, 6.271, 7.867], [10.182, 6.874, 12.229], [4.051, 2.671, 11.741], [5.723, 0.973, 8.154], [9.496, 8.606, 9.925], [5.469, 0.092, 10.689], [6.803, 7.678, 8.227], [1.872, 5.429, 5.4], [10.202, 9.527, 8.858], [5.679, 7.827, 7.058], [3.528, 1.215, 12.201], [5.149, 3.364, 6.127], [10.038, 2.383, 5.734], [9.385, 9.998, 7.577], [8.171, 4.303, 7.555], [5.798, 0.552, 6.572], [4.088, 2.657, 10.124], [9.48, 3.697, 8.303], [8.848, 3.365, 5.194], [0.383, 4.126, 11.919], [4.233, 8.568, 6.863], [6.447, 0.147, 9.377], [9.312, 2.947, 9.745], [7.244, 10.468, 6.193], [8.555, 5.945, 5.423], [9.135, 7.288, 6.142], [2.882, 3.636, 12.324], [5.112, 3.648, 9.331], [8.223, 7.359, 7.501], [0.26, 7.228, 6.32], [1.817, 6.752, 6.356], [8.934, 8.699, 5.341], [9.308, 1.377, 10.284], [0.966, 1.275, 24.37], [5.236, 4.754, 20.708], [3.56, 3.025, 23.285], [0.001, 8.238, 20.708], [8.808, 6.525, 23.262], [1.017, 2.962, 20.625], [2.444, 4.774, 22.99], [6.319, 10.037, 20.972], [7.689, 4.776, 22.977], [5.102, 4.876, 17.382], [4.931, 3.029, 24.759], [7.373, 10.02, 24.795], [6.225, 1.274, 24.381], [1.095, 9.983, 20.917], [3.561, 6.527, 23.283], [7.842, 2.889, 18.897], [8.806, 10.025, 23.261], [2.117, 3.023, 24.806], [9.198, 2.958, 17.142], [3.906, 8.423, 19.121], [1.342, 0.454, 14.938], [6.226, 4.775, 24.379], [10.175, 3.025, 24.737], [0.97, 4.773, 24.372], [3.667, 9.676, 16.394], [6.55, 1.026, 18.887], [3.803, 3.663, 16.526], [4.97, 1.281, 22.8], [4.971, 8.275, 22.798], [7.374, 6.525, 24.793], [2.116, 6.526, 24.799], [3.777, 10.038, 21.146], [7.69, 8.274, 22.974], [10.217, 1.278, 22.78], [3.975, 3.005, 21.175], [9.046, 2.916, 21.049], [10.218, 8.279, 22.782], [8.467, 6.538, 17.252], [1.297, 8.213, 18.841], [6.227, 8.273, 24.377], [7.816, 6.561, 19.446], [7.374, 3.026, 24.795], [0.969, 8.276, 24.37], [3.83, 6.568, 21.066], [3.559, 10.028, 23.282], [4.93, 10.028, 24.754], [6.53, 8.289, 19.02], [2.115, 10.026, 24.803], [2.518, 10.027, 19.481], [8.9, 4.738, 19.21], [5.141, 1.354, 20.617], [3.509, 6.532, 17.369], [10.176, 6.526, 24.736], [4.93, 6.527, 24.758], [1.153, 0.844, 18.749], [5.231, 8.263, 20.744], [6.406, 6.601, 21.025], [2.579, 6.459, 19.377], [5.893, 6.542, 16.383], [10.45, 4.701, 20.604], [8.807, 3.026, 23.262], [10.417, 1.302, 20.612], [2.442, 1.278, 22.987], [10.218, 4.774, 22.784], [9.027, 9.979, 21.124], [2.445, 8.279, 22.989], [4.968, 4.78, 22.799], [1.132, 6.593, 20.933], [10.174, 10.031, 24.736], [7.689, 1.275, 22.984], [3.876, 1.044, 19.032], [7.721, 9.982, 19.553], [9.086, 6.582, 21.077], [2.382, 3.007, 18.644], [5.124, 1.321, 16.894], [1.2, 5.08, 19.007], [7.466, 7.681, 15.623], [8.378, 5.894, 14.64], [10.372, 7.641, 17.23], [0.78, 1.939, 13.106], [1.349, 8.073, 15.868], [9.018, 1.098, 19.062], [3.987, 7.548, 14.351], [8.148, 3.535, 12.407], [10.19, 0.736, 16.812], [9.185, 8.331, 19.062], [6.337, 5.303, 18.977], [4.765, 8.204, 17.189], [2.462, 5.715, 15.281], [8.76, 9.081, 11.985], [2.356, 9.294, 14.767], [6.382, 9.174, 16.397], [6.52, 3.349, 17.349], [1.483, 8.662, 12.936], [9.19, 8.806, 16.085], [0.377, 5.768, 16.591], [6.38, 3.064, 20.404], [3.928, 4.794, 19.154], [2.114, 6.056, 12.392], [9.248, 4.745, 16.277], [4.939, 7.255, 11.681], [9.358, 5.036, 13.042]]}, "structure_after_r2SCAN": {"cell_angstrom": [10.5, 10.5, 30.0], "elements": "O O O O O Si Si O O O O O O O Si O O Si O O O Si Si Si Si O O Si O O O Si O Si O O O O O O O Si O O O Si O Si O O Si Si O O Si O Si O O Si Si O O O Si O Si O O Si O Si Hf Hf Hf Hf Hf O O O O Hf O O Hf O Hf Hf Hf O O O O Hf O Hf O O O O O O O O O O O O O O O Hf Hf O Hf O Hf O O O Hf O Hf O O O O Hf O Hf O Hf Hf Hf O O O O O O O O O Hf O Sr Sr O Zr O Zr Sr O O O O Sr O O Zr Sr Sr Zr O O O O O O O O Zr O Zr", "tags": "111011110011111000011110100010110000011011011000010000010010110001100001212121212122212122111222111222212211211212212212111122111111212212212211111111111111111111111111111111", "positions_angstrom": [[4.318, 9.416, 12.724], [2.84, 9.898, 10.433], [2.21, 4.628, 9.933], [6.349, 4.383, 5.675], [6.757, 9.137, 8.933], [5.108, 7.955, 12.984], [1.199, 7.307, 11.746], [4.689, 5.138, 9.821], [3.03, 7.819, 6.028], [0.044, 4.913, 8.406], [10.469, 0.543, 9.516], [10.368, 3.87, 14.272], [7.792, 0.814, 9.867], [6.542, 5.323, 11.706], [4.032, 10.33, 11.399], [4.617, 9.996, 6.196], [5.6, 1.878, 5.682], [1.66, 4.864, 8.462], [2.139, 3.711, 7.43], [1.926, 7.515, 10.291], [6.692, 8.033, 13.301], [6.768, 3.706, 11.584], [2.417, 8.751, 9.34], [7.954, 4.515, 5.94], [5.666, 6.154, 10.622], [3.749, 8.804, 8.377], [10.024, 2.492, 7.361], [2.183, 3.877, 5.809], [6.556, 3.369, 9.991], [4.959, 3.397, 7.755], [9.482, 1.009, 11.825], [1.923, 4.611, 11.5], [3.728, 3.622, 5.379], [8.817, 10.15, 6.076], [9.662, 0.844, 5.344], [1.021, 2.878, 5.214], [1.15, 9.013, 8.374], [5.543, 2.928, 12.358], [6.631, 6.673, 9.454], [2.187, 6.271, 7.867], [10.189, 6.704, 11.976], [4.087, 2.621, 11.742], [5.723, 0.973, 8.154], [9.526, 8.611, 9.943], [5.429, 0.096, 10.658], [6.803, 7.678, 8.227], [1.872, 5.429, 5.4], [10.202, 9.527, 8.858], [5.679, 7.827, 7.058], [3.494, 1.182, 12.172], [5.149, 3.364, 6.127], [10.038, 2.383, 5.734], [9.385, 9.998, 7.577], [8.171, 4.303, 7.555], [5.798, 0.552, 6.572], [4.088, 2.637, 10.127], [9.48, 3.697, 8.303], [8.848, 3.365, 5.194], [0.494, 3.973, 11.714], [4.233, 8.568, 6.863], [6.441, 0.138, 9.373], [9.293, 2.936, 9.727], [7.244, 10.468, 6.193], [8.555, 5.945, 5.423], [9.135, 7.288, 6.142], [2.992, 3.668, 12.327], [5.093, 3.632, 9.316], [8.223, 7.359, 7.501], [0.26, 7.228, 6.32], [1.817, 6.752, 6.356], [8.934, 8.699, 5.341], [9.284, 1.363, 10.266], [1.16, 0.906, 23.762], [5.428, 4.401, 20.122], [3.754, 2.657, 22.677], [0.243, 7.895, 20.131], [9.003, 6.156, 22.654], [1.207, 2.589, 20.088], [2.638, 4.405, 22.381], [6.514, 9.711, 20.43], [7.883, 4.407, 22.369], [5.295, 4.497, 16.806], [5.125, 2.661, 24.15], [7.567, 9.651, 24.187], [6.419, 0.905, 23.773], [1.346, 9.61, 20.294], [3.755, 6.158, 22.674], [8.065, 2.501, 18.414], [9.001, 9.656, 22.653], [2.312, 2.654, 24.198], [9.348, 2.575, 16.627], [4.142, 8.011, 18.476], [1.382, 0.281, 14.582], [6.42, 4.406, 23.77], [10.37, 2.656, 24.129], [1.164, 4.404, 23.764], [3.561, 9.487, 16.083], [6.787, 0.7, 18.322], [3.977, 3.298, 15.943], [5.165, 0.913, 22.192], [5.165, 7.907, 22.19], [7.568, 6.157, 24.185], [2.31, 6.157, 24.19], [3.98, 9.636, 20.508], [7.884, 7.906, 22.366], [10.412, 0.91, 22.172], [4.153, 2.635, 20.56], [9.221, 2.619, 20.373], [10.412, 7.91, 22.174], [8.538, 6.37, 16.826], [1.52, 7.836, 18.252], [6.421, 7.904, 23.769], [7.972, 6.224, 18.924], [7.568, 2.658, 24.187], [1.164, 7.908, 23.761], [4.018, 6.204, 20.462], [3.753, 9.66, 22.673], [5.124, 9.66, 24.145], [6.839, 7.946, 18.585], [2.309, 9.657, 24.194], [2.768, 9.651, 18.81], [9.159, 4.425, 18.447], [5.344, 0.998, 20.035], [3.547, 6.106, 16.773], [10.371, 6.158, 24.128], [5.124, 6.158, 24.15], [1.361, 0.491, 18.188], [5.427, 7.908, 20.145], [6.581, 6.22, 20.491], [2.763, 6.067, 18.792], [5.988, 6.207, 15.86], [10.652, 4.337, 19.986], [9.001, 2.657, 22.654], [10.679, 0.906, 20.027], [2.636, 0.909, 22.379], [10.412, 4.405, 22.176], [9.265, 9.626, 20.561], [2.639, 7.91, 22.38], [5.162, 4.411, 22.191], [1.327, 6.215, 20.329], [10.368, 9.662, 24.127], [7.883, 0.906, 22.375], [4.119, 0.675, 18.437], [7.925, 9.643, 19.041], [9.299, 6.188, 20.473], [2.636, 2.604, 18.129], [5.381, 0.932, 16.313], [1.442, 4.635, 18.446], [7.545, 7.437, 15.265], [8.443, 5.677, 14.352], [10.49, 7.415, 16.726], [0.866, 1.862, 12.931], [1.43, 7.796, 15.339], [9.239, 0.742, 18.542], [4.132, 7.461, 14.188], [8.164, 3.446, 12.259], [10.275, 0.43, 16.352], [9.439, 8.07, 18.516], [6.555, 4.933, 18.416], [4.649, 7.816, 16.437], [2.413, 5.246, 14.893], [9.012, 9.03, 12.126], [2.394, 9.155, 14.383], [6.32, 8.89, 15.962], [6.749, 3.048, 16.768], [1.333, 8.646, 12.606], [9.252, 8.588, 15.54], [0.424, 5.543, 16.241], [6.566, 2.707, 19.855], [4.148, 4.432, 18.553], [2.111, 6.016, 12.305], [9.282, 4.468, 16.066], [4.886, 7.268, 11.494], [9.457, 4.88, 12.831]]}, "run_times": ["melt and quench of 2 cells with the learned potential PET-MAD, 64 runs (174 atoms): 2,868 to 5,263 s each on 4 vCPUs (AMD EPYC, Intel Xeon).", "r²SCAN relaxation, 127 runs (174 atoms): 126 to 1,047 s each on 16 vCPUs (AMD EPYC, Intel Xeon).", "HSE06 single point, 4 runs (174 atoms): 421 to 773 s each on 16 vCPUs (AMD EPYC)."]}